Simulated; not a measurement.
{"formula": "BaZr2F10", "space_group": "C2/c", "property": "Seebeck coefficient against doping and temperature", "of": {"carriers": "electrons"}, "method": {"name": "Boltzmann equation at a constant relaxation time, on r²SCAN's bands with spin–orbit coupling", "program": "The DFT code and BoltzTraP2 26.3.1", "known_error": "In our only tests with gaps over 1 eV in r²SCAN, on three oxides and TiCoSb, whose gaps reach 2.2 eV, it fell short of all 14 measured coefficients, typically by a third. Our checks add no k-points between the lines that a note describes, so a value can occasionally be off by several times what they show, above all where many bands cross near an edge, as in a supercell."}, "notes": ["Each mass is that of one parabolic band with as many electrons and the same conductivity or Seebeck coefficient.", "While one sign of carrier conducts, the coefficient depends on how the relaxation time changes with energy, and not on its length. The second set of values has scattering in proportion to the density of states, which in doped crystals missed measurements by more, nearly always falling short, and sometimes had the wrong sign.", "The highest power factor is sought among the dopings of 10¹⁷ to 10²¹ per cm³ that give the coefficient the carriers' own sign, and leave the Fermi level within 0.5 eV of the gap.", "Doping only moves the Fermi level in the static crystal's bands, which is crude at 10²¹ per cm³. Phonon drag and polarons are left out, and whether the crystal can be so doped or so heated isn't calculated.", "The remaining notes are on the crystal's structure and ground state.", "The gap of a halide in r²SCAN is typically 25 to 35% too narrow, by our tests."], "caution": "Some of these results are doubtful; see the notes after them.", "structure": {"cell": {"a": 6.074, "b": 15.644, "c": 8.779, "beta": 106.65}, "sites": [["Ba", "4e", 0, 0.0699, 0.25], ["Zr", "8f", 0.1874, 0.3447, 0.0972], ["F", "4e", 0, 0.2988, 0.25], ["F", "4e", 0, 0.7987, 0.25], ["F", "8f", 0.1121, 0.3602, 0.5636], ["F", "8f", 0.1487, 0.2068, 0.0701], ["F", "8f", 0.194, 0.0552, 1.0001], ["F", "8f", 0.2412, 0.4328, 0.2663]], "relaxed_in": "r²SCAN", "starting_structure": "a measured one from the Crystallography Open Database"}, "values": {"net_doping_per_cm3": [1e+18, 1e+19, 1e+20, 1e+21], "seebeck_coefficient_microvolt_per_K": {"300 K": [-681, -483, -285, -97], "600 K": [-742, -544, -345, -150], "900 K": [-770, -571, -372, -173]}, "seebeck_coefficient_with_scattering_by_density_of_states_microvolt_per_K": {"300 K": [-668, -469, -271, -77], "600 K": [-721, -522, -324, -126], "900 K": [-750, -552, -353, -154]}, "seebeck_coefficient_by_axis_microvolt_per_K": {"best conducting": {"300 K": [-686, -487, -289, -104], "600 K": [-750, -552, -354, -159], "900 K": [-777, -578, -380, -180]}, "second": {"300 K": [-671, -472, -273, -76], "600 K": [-718, -519, -320, -119], "900 K": [-743, -545, -346, -144]}, "third": {"300 K": [-687, -489, null, null], "600 K": [null, null, null, null], "900 K": [null, null, null, null]}}, "conductivity_over_relaxation_time_1e18_per_ohm_m_s": {"300 K": [0.0067, 0.067, 0.67, 6.0], "600 K": [0.0057, 0.057, 0.56, 5.1], "900 K": [0.0047, 0.047, 0.46, 4.2]}, "conductivity_over_relaxation_time_by_axis_1e18_per_ohm_m_s": {"best conducting": {"300 K": [0.014, 0.14, 1.4, 13], "600 K": [0.013, 0.13, 1.3, 12], "900 K": [0.011, 0.11, 1.1, 10]}, "second": {"300 K": [0.0058, 0.058, 0.57, 4.7], "600 K": [0.0043, 0.043, 0.42, 3.4], "900 K": [0.0031, 0.031, 0.31, 2.6]}, "third": {"300 K": [8.9e-06, 8.9e-05, null, null], "600 K": [null, null, null, null], "900 K": [null, null, null, null]}}, "fermi_level_above_the_conduction_band_bottom_eV": {"300 K": [-0.15, -0.09, -0.03, 0.06], "600 K": [-0.35, -0.23, -0.11, 0.04], "900 K": [-0.56, -0.38, -0.2, 0.0]}, "conductivity_mass_in_electron_masses": {"300 K": [4.2, 4.2, 4.2, 4.7], "600 K": [5.0, 5.0, 5.0, 5.5], "900 K": [6.0, 6.0, 6.1, 6.7]}, "seebeck_mass_in_electron_masses": {"300 K": [4.3, 4.3, 4.2, 3.5], "600 K": [3.4, 3.4, 3.4, 3.0], "900 K": [2.8, 2.8, 2.8, 2.5]}, "highest_power_factor_over_relaxation_time_1e10_W_per_m_K2_s": {"300 K": 7.2, "600 K": 12, "900 K": 13}, "doping_at_that_power_factor_per_cm3": {"300 K": 4e+20, "600 K": 7e+20, "900 K": 8e+20}, "seebeck_coefficient_at_that_power_factor_microvolt_per_K": {"300 K": -174, "600 K": -182, "900 K": -190}, "gap_of_these_bands_eV": 6.78}, "ground_state": {"method": "r²SCAN", "program": "dft", "energy_above_hull_meV_per_atom": 14, "magnetic_order": "none"}, "notes_on_the_results": {"notes": ["The bands have a gap of 6.78 eV, against a gap of 6.79 eV without spin–orbit coupling.", "Within 0.3 eV of their bottom, the conduction bands have minima at Γ (one valley) and at the zone-boundary point k = (0, 0, 0.5) (one valley, 0.11 eV higher). Here k is in the reciprocal axes of the conventional cell. Valleys with a barrier of under 15 meV between them count as one. Where two bands cross, the interpolation can make the crossing look like a valley.", "The sums count the calculated bands' states within 1.2 eV of the band edges, with BoltzTraP2's limit on the Fermi function's argument (fd._FD_XMAX) set to 60. For the second set, our script finds the mean squared velocity at each energy in bins of 0.005 meV, on up to eight randomly shifted k-meshes.", "BoltzTraP2 interpolated the bands from 205 k-points that symmetry leaves distinct, and misses further points near the edges by about 2 meV. The crystal's lattice planes lie up to 8.4 Å apart, so each k-point near a band edge was put on a line of 16 across the zone, at right angles to those planes. As a check, the sums were repeated with lines of half as many, and with a Fourier series that is smoother from one line to the next, each time with other random shifts. That changes the given tables of Seebeck coefficients and conductivities by 5% or less, with a coefficient's size taken as at least 86 μV/K and at most 500. Any that it changes by over 5%, or doesn't give, is null, as is an axis's coefficient wherever its conductivity is. So is any mass or power factor that rests on one, or itself changes by over 10%, or whose best doping isn't settled.", "The values without an axis are for grains of all orientations side by side. In so low a symmetry the axes are the conductivity's principal ones, which are found anew at each doping and temperature. It can conduct under 5% as well along the third as it does at best, so the coefficient there is of little use."]}, "run_times": {"this_property": ["r²SCAN+SOC single point with band energies, 2 runs (26 atoms, 24 k-points): 32 s (bands at 33 k-points) and 48 s (bands at 66 k-points) on 16 vCPUs (AMD EPYC).", "r²SCAN+SOC single point with band energies (26 atoms, 24 k-points, bands at 148 k-points): 1.9 min on 16 vCPUs (Intel Xeon).", "BoltzTraP2, band interpolation and Boltzmann transport, 3 runs (26 atoms, 34 bands): from 45 s to 57 s (both of those: 205 irreducible k-points) on 4 vCPUs (AMD EPYC), summing to 2.6 min.", "BoltzTraP2, band interpolation and search for valleys (26 atoms, 34 bands, 63 irreducible k-points): 2 s on 4 vCPUs (AMD EPYC).", "Together these used 62 vCPU-minutes."]}}